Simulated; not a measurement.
{"series": "Wet etching of Si(CH₃)₂(OH)–OH, with 3 further water molecules", "what_changes": "the etchant", "about": "These values are gathered from the members' own records, and the series may have further members that aren't given here. A pair of members is compared in the methods that have both. The methods disagree on it if two put it in opposite orders, each by more than any stated margin, and it's otherwise too close to tell if one is within that margin. Signs are counted likewise. A percentage is null where the mean size is within the margin. Agreement between methods doesn't show that they're right.", "quantities": [{"quantity": "the free-energy barrier at 25 °C, in kJ/mol, as the largest rise from the separate reactants, their complex or an intermediate", "methods_and_checks": ["Each cluster is a free molecule, whose name gives the bond that breaks after a dash, or as atoms 1 and 2 of its SMILES, and one step's rate isn't a film's etch rate. The functionals' values are def2-TZVPD single points by PySCF 2.15.1, in SMD water unless another continuum is named, on B3LYP-D4's structures, which a learned potential proposed, and with B3LYP-D4's vibrations. Any CCSD(T) is Psi4 1.11's DLPNO, with MP2's correction to the basis limit and ωB97M-V's solvation. The separate reactants are the cluster alone, and the etchant with its waters, each at 1 mol/L but for water, which is pure. Every method's barrier is along the path whose top is the lowest found by ωB97M-V, though it may start from a minimum beside that path, and every method's highest free energy is on that same path, which needn't be the lowest by the other methods. These calculations missed their check against measurements. ωB97M-V's barriers are 13 kJ/mol (17%) off on average for molecules in water, and order 49 of 53 clearly different pairs rightly, but its differences are about as far off as the measured ones are large. Against films' etch rates it's 27 kJ/mol (30%) off for Si, Ge and their compounds, and 44 (54%) too low for metals' oxides. It orders only 24 of 35 clear pairs of films rightly, and wrongly makes nitride faster than silica in dilute HF, and Ge slower than Si in H₂O₂.", {"for": ["OH⁻", "H₃O⁺ (hydrolysis)", "water, helped by H₃PO₄"], "about": "Water's own path also runs in such a bath, so a barrier above water's doesn't mean that this etchant slows the step."}, {"for": ["H₃O⁺ (hydrolysis)"], "about": "H₃O⁺ has to stay beside the bond, and one of its own few waters attacks, so its barrier is probably higher than in a bath. "}, {"for": ["HF with H₃O⁺"], "about": "The etchant's parts start together, and the cost of bringing them together from a dilute bath is left out."}], "members": [{"member": "water", "note": "Associative.", "ωB97M-V": 136.8, "PBE0-D3(BJ)": 132.4, "r²SCAN-D4": 122.7, "LC-ωPBE-D3(BJ)": 137.9, "CCSD(T)": 146.9, "ωB97M-V in C-PCM": 141.1}, {"member": "OH⁻", "note": "Associative.", "ωB97M-V": 61.7, "PBE0-D3(BJ)": 67.9, "r²SCAN-D4": 65.1, "LC-ωPBE-D3(BJ)": 70.4, "CCSD(T)": 65.0, "ωB97M-V in C-PCM": 64.2}, {"member": "H₃O⁺ (hydrolysis)", "note": "Associative.", "PBE0-D3(BJ)": 78.4, "r²SCAN-D4": 75.0, "LC-ωPBE-D3(BJ)": 80.4, "CCSD(T)": 79.8, "ωB97M-V in C-PCM": 71.5}, {"member": "HF", "note": "Associative.", "ωB97M-V": 86.9, "PBE0-D3(BJ)": 86.7, "r²SCAN-D4": 77.3, "LC-ωPBE-D3(BJ)": 89.1, "CCSD(T)": 98.7, "ωB97M-V in C-PCM": 96.5}, {"member": "F⁻", "note": "Associative.", "ωB97M-V": 96.1, "PBE0-D3(BJ)": 96.7, "r²SCAN-D4": 86.4, "LC-ωPBE-D3(BJ)": 105.9, "CCSD(T)": 100.6, "ωB97M-V in C-PCM": 89.0}, {"member": "HF₂⁻", "note": "Associative.", "ωB97M-V": 72.2, "PBE0-D3(BJ)": 76.8, "r²SCAN-D4": 68.8, "LC-ωPBE-D3(BJ)": 78.9, "CCSD(T)": 77.9, "ωB97M-V in C-PCM": 75.9}, {"member": "HF with H₃O⁺", "note": "Direct. Its zero leaves out the coming together of HF and H₃O⁺ from a dilute bath, whose free energy is +21 kJ/mol by ωB97M-V at 1 mol/L, from three waters round each.", "ωB97M-V": 56.8, "PBE0-D3(BJ)": 60.3, "r²SCAN-D4": 56.4, "LC-ωPBE-D3(BJ)": 62.1, "CCSD(T)": 64.8, "ωB97M-V in C-PCM": 53.0}, {"member": "H₃PO₄", "note": "Direct.", "ωB97M-V": 90.1, "PBE0-D3(BJ)": 89.8, "r²SCAN-D4": 86.5, "LC-ωPBE-D3(BJ)": 93.3, "ωB97M-V in C-PCM": 92.9}, {"member": "water, helped by H₃PO₄", "note": "Direct.", "ωB97M-V": 83.4, "PBE0-D3(BJ)": 87.2, "r²SCAN-D4": 83.6, "LC-ωPBE-D3(BJ)": 86.8, "ωB97M-V in C-PCM": 86.3}]}, {"quantity": "the path's highest free energy above the separate reactants at 25 °C, in kJ/mol", "methods_and_checks": ["Each cluster is a free molecule, whose name gives the bond that breaks after a dash, or as atoms 1 and 2 of its SMILES, and one step's rate isn't a film's etch rate. The functionals' values are def2-TZVPD single points by PySCF 2.15.1, in SMD water unless another continuum is named, on B3LYP-D4's structures, which a learned potential proposed, and with B3LYP-D4's vibrations. Any CCSD(T) is Psi4 1.11's DLPNO, with MP2's correction to the basis limit and ωB97M-V's solvation. The separate reactants are the cluster alone, and the etchant with its waters, each at 1 mol/L but for water, which is pure. Every method's barrier is along the path whose top is the lowest found by ωB97M-V, though it may start from a minimum beside that path, and every method's highest free energy is on that same path, which needn't be the lowest by the other methods. These calculations missed their check against measurements. ωB97M-V's barriers are 13 kJ/mol (17%) off on average for molecules in water, and order 49 of 53 clearly different pairs rightly, but its differences are about as far off as the measured ones are large. Against films' etch rates it's 27 kJ/mol (30%) off for Si, Ge and their compounds, and 44 (54%) too low for metals' oxides. It orders only 24 of 35 clear pairs of films rightly, and wrongly makes nitride faster than silica in dilute HF, and Ge slower than Si in H₂O₂.", {"for": ["OH⁻", "H₃O⁺ (hydrolysis)", "water, helped by H₃PO₄"], "about": "Water's own path also runs in such a bath, so a barrier above water's doesn't mean that this etchant slows the step."}, {"for": ["H₃O⁺ (hydrolysis)"], "about": "H₃O⁺ has to stay beside the bond, and one of its own few waters attacks, so its barrier is probably higher than in a bath. "}, {"for": ["HF with H₃O⁺"], "about": "The etchant's parts start together, and the cost of bringing them together from a dilute bath is left out."}], "members": [{"member": "water", "ωB97M-V": 136.8, "PBE0-D3(BJ)": 132.4, "r²SCAN-D4": 122.7, "LC-ωPBE-D3(BJ)": 137.9, "CCSD(T)": 146.9, "ωB97M-V in C-PCM": 141.1}, {"member": "OH⁻", "ωB97M-V": 61.7, "PBE0-D3(BJ)": 67.9, "r²SCAN-D4": 61.2, "LC-ωPBE-D3(BJ)": 70.4, "CCSD(T)": 65.0, "ωB97M-V in C-PCM": 61.5}, {"member": "H₃O⁺ (hydrolysis)", "PBE0-D3(BJ)": 78.4, "r²SCAN-D4": 75.0, "LC-ωPBE-D3(BJ)": 80.4, "CCSD(T)": 79.8, "ωB97M-V in C-PCM": 71.5}, {"member": "HF", "ωB97M-V": 86.9, "PBE0-D3(BJ)": 86.7, "r²SCAN-D4": 77.3, "LC-ωPBE-D3(BJ)": 89.1, "CCSD(T)": 98.7, "ωB97M-V in C-PCM": 96.5}, {"member": "F⁻", "ωB97M-V": 96.1, "PBE0-D3(BJ)": 96.7, "r²SCAN-D4": 86.4, "LC-ωPBE-D3(BJ)": 105.9, "CCSD(T)": 100.6, "ωB97M-V in C-PCM": 89.0}, {"member": "HF₂⁻", "ωB97M-V": 72.2, "PBE0-D3(BJ)": 76.8, "r²SCAN-D4": 68.8, "LC-ωPBE-D3(BJ)": 78.9, "CCSD(T)": 77.9, "ωB97M-V in C-PCM": 75.9}, {"member": "HF with H₃O⁺", "ωB97M-V": 56.8, "PBE0-D3(BJ)": 60.3, "r²SCAN-D4": 56.4, "LC-ωPBE-D3(BJ)": 62.1, "CCSD(T)": 64.8, "ωB97M-V in C-PCM": 53.0}, {"member": "H₃PO₄", "ωB97M-V": 90.1, "PBE0-D3(BJ)": 89.8, "r²SCAN-D4": 86.5, "LC-ωPBE-D3(BJ)": 93.3, "ωB97M-V in C-PCM": 92.9}, {"member": "water, helped by H₃PO₄", "ωB97M-V": 83.4, "PBE0-D3(BJ)": 87.2, "r²SCAN-D4": 83.6, "LC-ωPBE-D3(BJ)": 86.8, "ωB97M-V in C-PCM": 86.3}]}, {"quantity": "the free energy of the whole reaction with the neutral reagent, between separate molecules with no explicit water at 25 °C, in kJ/mol", "methods_and_checks": ["Each cluster is a free molecule, whose name gives the bond that breaks after a dash, or as atoms 1 and 2 of its SMILES, and one step's rate isn't a film's etch rate. The functionals' values are def2-TZVPD single points by PySCF 2.15.1, in SMD water unless another continuum is named, on B3LYP-D4's structures, which a learned potential proposed, and with B3LYP-D4's vibrations. Any CCSD(T) is Psi4 1.11's DLPNO, with MP2's correction to the basis limit and ωB97M-V's solvation. The separate reactants are the cluster alone, and the etchant with its waters, each at 1 mol/L but for water, which is pure.", "Against eight measured equilibria, ωB97M-V's net reactions are 28 kJ/mol (109%) too favourable for the four in which HF replaces a borate's OH, and 6 (47%) off on average for the rest.", {"for": ["HF"], "about": "Against the NBS tables (Wagman et al., J. Phys. Chem. Ref. Data 11, Suppl. 2, 1982), ωB97M-V in SMD hydrates a lone HF 14 kJ/mol (43%) too weakly, and a water 4 kJ/mol (16%) too strongly, which by itself makes the side with HF too high."}], "members": [{"member": "HF", "ωB97M-V": -42.7, "PBE0-D3(BJ)": -41.2, "r²SCAN-D4": -44.8, "LC-ωPBE-D3(BJ)": -41.8, "CCSD(T)": -42.2, "ωB97M-V in C-PCM": -40.1}, {"member": "H₃PO₄", "ωB97M-V": -2.1, "PBE0-D3(BJ)": -4.0, "r²SCAN-D4": -1.4, "LC-ωPBE-D3(BJ)": -5.0, "CCSD(T)": -3.0, "ωB97M-V in C-PCM": -2.9}], "agreement": {"margin": 4.0, "all methods": {"on_each_member's_sign": {"agree": 1, "disagree": 0, "too_close_to_tell": 1}, "on_each_pair's_order": {"agree": 1, "disagree": 0}}, "PBE0-D3(BJ) against ωB97M-V": {"on_each_member's_sign": {"agree": 1, "disagree": 0, "too_close_to_tell": 1}, "on_each_pair's_order": {"agree": 1, "disagree": 0}, "mean_difference": -0.2, "mean_absolute_difference_as_percent_of_the_mean_size": 7.6, "mean_absolute_difference_in_changes_between_members_as_percent_of_their_mean_size": 8.4}, "r²SCAN-D4 against ωB97M-V": {"on_each_member's_sign": {"agree": 1, "disagree": 0, "too_close_to_tell": 1}, "on_each_pair's_order": {"agree": 1, "disagree": 0}, "mean_difference": -0.7, "mean_absolute_difference_as_percent_of_the_mean_size": 6.2, "mean_absolute_difference_in_changes_between_members_as_percent_of_their_mean_size": 6.9}, "LC-ωPBE-D3(BJ) against ωB97M-V": {"on_each_member's_sign": {"agree": 1, "disagree": 0, "too_close_to_tell": 1}, "on_each_pair's_order": {"agree": 1, "disagree": 0}, "mean_difference": -1.0, "mean_absolute_difference_as_percent_of_the_mean_size": 8.5, "mean_absolute_difference_in_changes_between_members_as_percent_of_their_mean_size": 9.4}, "CCSD(T) against ωB97M-V": {"on_each_member's_sign": {"agree": 1, "disagree": 0, "too_close_to_tell": 1}, "on_each_pair's_order": {"agree": 1, "disagree": 0}, "mean_difference": -0.2, "mean_absolute_difference_as_percent_of_the_mean_size": 3.1, "mean_absolute_difference_in_changes_between_members_as_percent_of_their_mean_size": 3.4}, "ωB97M-V in C-PCM against ωB97M-V": {"on_each_member's_sign": {"agree": 1, "disagree": 0, "too_close_to_tell": 1}, "on_each_pair's_order": {"agree": 1, "disagree": 0}, "mean_difference": 0.9, "mean_absolute_difference_as_percent_of_the_mean_size": 7.6, "mean_absolute_difference_in_changes_between_members_as_percent_of_their_mean_size": 8.4}}}]}